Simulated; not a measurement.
{"formula": "SrSnTe3", "space_group": "Pnma", "property": "Mössbauer parameters", "of": {"nucleus": "119Sn"}, "method": {"name": "r²SCAN+rVV10", "program": "dft", "known_error": "In our tests its isomer shifts missed 27 measured ones by 0.12 mm/s on average, and its splittings were typically a quarter off, and too large for tin(II)."}, "notes": ["The parameters are for atoms at rest. Velocities are for the γ ray of 23.87 keV. The splitting has the sign of eQVzz, for the excited level's tabulated quadrupole moment Q of −132 mb (Stone, IAEA, INDC(NDS)-0833, 2021).", "The isomer shift is against CaSnO₃ or SnO₂, from the density at the nucleus by a straight line that is fitted to the measured shifts of 27 sites. How well it ranks similar crystals hasn't been tested.", "Spin–orbit coupling is left out, which can move the gradients at and beside Sn and Te. In our tests it moved some heavy elements' by next to nothing, and Bi's in Bi₂Se₃ by over half.", "Where the asymmetry is near 1, the signs and Vzz's axis say little."], "values": {"sites": {"Sn": {"isomer_shift_mm_per_s": 2.33, "quadrupole_splitting_mm_per_s": 0.05, "Vzz_1e21_V_per_m2": 0.51, "asymmetry": 0.98}}}, "structure": {"cell": {"a": 8.965, "b": 4.43, "c": 16.251}, "sites": [["Sr", "4c", 0.0951, 0.25, 0.1797], ["Sn", "4c", 0.3278, 0.25, 0.9335], ["Te", "4c", 0.1791, 0.25, 0.7772], ["Te", "4c", 0.3697, 0.25, 0.5015], ["Te", "4c", 0.4747, 0.25, 0.1142]], "relaxed_in": "r²SCAN+rVV10", "starting_structure": "a guess, made by putting other elements into another crystal's structure, and relaxing or resizing it with learned potentials"}, "ground_state": {"method": "r²SCAN+rVV10", "program": "dft", "energy_above_hull_meV_per_atom": 38, "magnetic_order": "none"}, "notes_on_the_results": {"notes": ["At Sn, a coarser mesh of k-points changes the quadrupole splitting by 0.01 mm/s.", "At Sn the asymmetry is so near 1 that the quadrupole splitting and Vzz have no sign.", "By Löwdin's projections, Sn's valence shell holds 1.55 s and 2.22 p electrons, of which the p orbital along the axis of Vzz holds 0.73 electrons, and the two across it 0.74 each on average. These counts move charge from anions to cations, so they compare only between sites with like neighbours, and to about 0.03 electron. In our tests an imbalance of under 0.2 electron followed the gradient poorly. In a few test crystals an s electron was worth about +3.6 mm/s of shift, and a p electron −0.4."]}, "run_times": {"this_property": ["r²SCAN+rVV10 single point with electric field gradients, 2 runs (20 atoms): 30 s (128 k-points) and 36 s (300 k-points) on 16 vCPUs (AMD EPYC).", "r²SCAN+rVV10 single point (20 atoms, 128 k-points): 40 s on 16 vCPUs (AMD EPYC).", "Together these used 28 vCPU-minutes."]}}